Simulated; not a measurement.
{"formula": "ScAu2In", "space_group": "Fm-3m", "property": "surface energy and work function", "of": {"face": "(1 0 0)", "terminations": ["2 Au, with ScIn at 1.68 Å beneath it as cut", "ScIn, with 2 Au at 1.68 Å beneath it as cut"]}, "method": {"name": "r²SCAN on a slab", "program": "dft", "known_error": "In our r²SCAN tests, work functions were 0.2 eV too low on average and up to 0.7 (37 faces of 16 crystals), and five elements' mean surface energies within 21% of measurement; compounds' are untested."}, "notes": ["The surface stress is rough: in our test on one face of a metal, it went from 0.8 to 1.9 N/m with the mesh and the thickness.", "The cut breaks 17.6 Au–In (2.92 Å), 17.6 Sc–Au (2.92 Å), 8.8 Au–Au (3.37 Å) and 8.8 Sc–In (3.37 Å) bonds per nm², for the two new faces together.", "The slab's two sides differ, so its energy and stress are their means, and any pair of numbers is in the order of the terminations.", "The slab is bare and stoichiometric. A learned potential (PET-OMat) chose its cut and starting positions, from which r²SCAN relaxed it, with its middle held. A reconstruction may have been missed, and no other thickness was tried.", "The values leave out spin–orbit coupling."], "values": {"mean_surface_energy_J_per_m2": 1.31, "work_function_eV": [4.66, 3.76], "mean_tensile_surface_stress_averaged_over_directions_N_per_m": 1.4, "outer_atoms_move_out_from_slab_middle_A": [{"Au": -0.12}, {"Sc": -0.16, "In": 0.08}]}, "structure": {"cell": {"a": 6.738}, "sites": [["Sc", "4a", 0, 0, 0], ["Au", "8c", 0.25, 0.25, 0.25], ["In", "4b", 0.5, 0.5, 0.5]], "relaxed_in": "r²SCAN", "starting_structure": "a measured one from the Crystallography Open Database", "slab": {"atoms": 20, "thickness_A": 16.8, "surface_cell": {"a": 4.76, "b": 4.76, "gamma": 90.0}}}, "ground_state": {"method": "r²SCAN", "program": "dft", "energy_above_hull_meV_per_atom": 17, "magnetic_order": "none"}, "notes_on_the_results": {"notes": ["Another cut of this face gives 1.32 J/m²."]}, "run_times": {"this_property": ["The learned potential PET-OMat, first guess at the structure, which DFT may not use (4 atoms): 13 s on 4 vCPUs (Intel Xeon).", "The learned potential PET-OMat, screening and relaxations of candidate slabs, 3 runs (at most 112 atoms): from 31 s (1 face) to 82 s (8 faces) on 16 vCPUs, summing to 2.7 min.", "r²SCAN relaxation in a fixed cell (28 atoms, 48 k-points, cell with vacuum, 4 steps): 2.0 min on 4 vCPUs (Intel Xeon Platinum 8488C).", "r²SCAN relaxation in a fixed cell, 4 runs (cell with vacuum): from 18 s (16 atoms, 64 k-points, 5 steps) to 41 s (32 atoms, 40 k-points, 4 steps) on 16 vCPUs (AMD EPYC), summing to 1.9 min.", "r²SCAN single point, 4 runs: from 28 s (4 atoms, 2,448 k-points) to 82 s (28 atoms, 108 k-points, cell with vacuum) on 4 vCPUs (AMD EPYC), summing to 3.1 min.", "r²SCAN single point, 5 runs: from 21 s (16 atoms, 144 k-points, cell with vacuum) to 51 s (32 atoms, 84 k-points, cell with vacuum) on 16 vCPUs (AMD EPYC), summing to 2.8 min.", "Together these used 2.3 vCPU-hours.", "These runs were for 5 cuts of its faces together."]}}